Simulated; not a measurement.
{"formula": "ScFe4P2", "space_group": "P4_2/mnm", "property": "relaxed structure and formation energy", "method": {"name": "r²SCAN", "program": "dft", "known_error": "On magnetic metals in our tests, it missed measured formation enthalpies by 0.08 eV per atom and volumes by 2% on average. Its competing phases and elements may have used any of our builds. Put on one zero, their energies agreed within 0.13 meV per atom in nine of ten, but about one magnetic run in fifty ended in another state."}, "notes": ["A learned potential took the relaxation's first steps, and DFT finished it. No distortion of lower symmetry was looked for, except any that an order of spins or orbitals brings, so the crystal may be unstable against one.", "The hull is built from a list of measured and predicted phases of these elements, in the same method. Most of those were relaxed by a learned potential and then loosely by DFT, which in a few left the potential's cell as it was.", "In our tests the cohesive energies of 22 transition metals missed by 0.4 eV per atom on average, and a compound carries its elements' errors in proportion.", "The states at the Fermi level are averaged over about 0.1 eV.", "Our list of phases has no other structure of this formula, so none was compared.", "r²SCAN puts the magnetic metals Cr, Fe and Co too low in energy beside many of their compounds, so one that has been made can seem unstable, most of all where that element is among its competing phases. In our tests, the formation energies of CoSb, Co₂P, Zr₂Co, HfCo₂, FeGe, FeSi and Cr₃Si lay about 0.1 to 0.2 eV per atom above measured ones, but those of Pt's alloys with Cr or Fe (CrPt₃, FePt, FePt₃ and Fe₃Pt) lay about as far below.", "r²SCAN can give a metal moments that are too large, or that the real one lacks, and can choose the wrong order."], "structure": {"cell": {"a": 7.197, "c": 3.529}, "sites": [["Sc", "2a", 0, 0, 0], ["Fe", "8i", 0.1611, 0.5863, 0], ["P", "4f", 0.2914, 0.2914, 0]], "relaxed_in": "r²SCAN", "before_relaxation": {"source": "a calculated one from the Materials Project", "space_group": "P4_2/mnm", "cell": {"a": 7.212, "c": 3.527}, "sites": [["Sc", "2a", 0, 0, 0], ["Fe", "8i", 0.1613, 0.586, 0], ["P", "4f", 0.2917, 0.2917, 0]]}}, "values": {"formation_energy_eV_per_atom": -0.615, "energy_above_hull_meV_per_atom": 19, "cohesive_energy_eV_per_atom": 4.82, "band_gap_eV": 0.0, "states_at_fermi_level_per_eV_per_atom": 0.62, "unenhanced_sommerfeld_coefficient_mJ_per_K2_per_mol_of_atoms": 1.47, "density_g_per_cm3": 6.0, "volume_Å3_per_atom": 13.06, "magnetic_order": "ferromagnetic", "kind_of_order_is_decided_in_this_method": true, "net_moment_μB_per_formula_unit": 9.99, "dimensions_of_bonding": 3, "is_polar": false, "nearest_neighbours_Å": {"Fe–P": 2.32, "Sc–P": 2.76}, "neighbours": {"Sc": "6 P (4 at 2.76 and 2 at 2.97 Å), 12 Fe (8 at 3.07 and 4 at 3.20 Å) and 2 Sc at 3.53 Å [ScP₆ octahedron, angles 79 to 101°]", "Fe": "3 P (1 at 2.32 and 2 at 2.33 Å), 6 Fe (4 at 2.56, 1 at 2.57 and 1 at 2.63 Å) and 3 Sc (2 at 3.07 and 1 at 3.20 Å)", "P": "6 Fe (2 at 2.32 and 4 at 2.33 Å) and 3 Sc (2 at 2.76 and 1 at 2.97 Å)"}, "lowest_mixture_of_other_formulas": [{"formula": "Fe3P", "space_group": "I-4", "share_of_atoms": 0.571, "formation_energy_eV_per_atom": -0.264, "structure_is_from": "the Materials Project"}, {"formula": "ScP", "space_group": "Fm-3m", "share_of_atoms": 0.286, "formation_energy_eV_per_atom": -1.693, "structure_is_from": "the Materials Project"}, {"formula": "Fe", "share_of_atoms": 0.143}], "energy_above_that_mixture_meV_per_atom": 19}, "notes_on_the_results": {"notes": ["Through its 6 P, Sc shares edges with 2 Sc and 12 Fe, and corners with 8 Sc (Sc–P–Sc 140°) and 12 Fe. Through its 3 P, Fe shares edges with 3 Sc and 1 Fe, and corners with 3 Sc and 13 Fe (Fe–P–Fe 67 to 140°).", "The formation energy is relative to hcp Sc (ferromagnetic in r²SCAN, unlike the real metal; the moments lower that metal by about 40 meV per Sc atom), ferromagnetic bcc Fe and black P (measured enthalpies usually start from red P or else from white P, which lies higher)."]}, "run_times": {"relaxation_and_ground_state": ["r²SCAN single point, 5 runs (14 atoms): from 12 s (252 k-points, light settings) to 26 s (320 k-points, spin-polarised, light settings) on 4 vCPUs (AMD EPYC), summing to 90 s.", "r²SCAN single point, 19 runs (spin-polarised): from 9 s (14 atoms, 252 k-points, light settings) to 27 s (28 atoms, 160 k-points, light settings) on 16 vCPUs (AMD EPYC), summing to 6.0 min.", "r²SCAN relaxation, 4 runs (14 atoms, 216 k-points, spin-polarised): from 15 s (7 steps) to 38 s (8 steps) on 16 vCPUs (AMD EPYC), summing to 1.7 min.", "r²SCAN single point (14 atoms, 63 k-points, spin-polarised): 11 s on 4 vCPUs (AMD EPYC).", "r²SCAN relaxation (14 atoms, 275 k-points, spin-polarised, 7 steps): 26 s on 16 vCPUs (AMD EPYC).", "r²SCAN single point with band energies (14 atoms, 504 k-points, bands at 139 k-points, spin-polarised): 27 s on 16 vCPUs (AMD EPYC).", "Together these used 2.4 vCPU-hours."]}}